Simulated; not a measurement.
{"formula": "HfRhGe", "space_group": "Pnma", "property": "plasma frequency and Fermi velocity", "method": {"name": "r²SCAN", "program": "The DFT code and BoltzTraP2 26.3.1", "known_error": "In our tests on 28 metals, its plasma frequencies missed the measured ones by 13% in the median and were mostly too high, most of all in the magnets Fe and FeSn, at 1.7 and 2.6 times the measured."}, "notes": ["BoltzTraP2 interpolated the bands from 1176 irreducible k-points. The sums over the Fermi surface are at 300 K, without spin–orbit coupling. The plasma frequency is Drude's, unscreened. All electrons are taken to have one mean free path λ, which isn't calculated. Correlations that make electrons heavier are left out."], "values": {"plasma_frequency_eV": 3.03, "rms_fermi_velocity_1e5_m_per_s": 3.03, "resistivity_times_mean_free_path_1e-16_ohm_m2": 16.8, "lowest_plasma_frequency_eV": 2.66, "highest_plasma_frequency_eV": 3.36, "resistivity_times_mean_free_path_along_best_axis_1e-16_ohm_m2": 14.1, "resistivity_times_mean_free_path_along_worst_axis_1e-16_ohm_m2": 22.3}, "structure": {"cell": {"a": 6.544, "b": 3.966, "c": 7.556}, "sites": [["Hf", "4c", 0.024, 0.25, 0.1914], ["Rh", "4c", 0.1467, 0.25, 0.5671], ["Ge", "4c", 0.2637, 0.25, 0.8844]], "relaxed_in": "r²SCAN", "starting_structure": "a calculated one from the Materials Project"}, "ground_state": {"method": "r²SCAN", "program": "dft", "energy_above_hull_meV_per_atom": 0, "magnetic_order": "none"}, "notes_on_the_results": {"notes": ["The plasma frequency is 3.36 eV along c, 3.04 along b and 2.66 along a, with a root mean square of 3.03. On their own k-mesh, these sums have 0.63 states per eV and atom at the Fermi level.", "The resistivity times λ is 14.1 × 10⁻¹⁶ Ω m² along c, 15.8 along b and 22.3 along a, with a harmonic mean of 16.8."]}, "run_times": {"this_property": ["r²SCAN single point with band energies, 7 runs (12 atoms, 224 k-points): from 12 s (bands at 78 k-points) to 56 s (bands at 1,176 k-points) on 16 vCPUs (AMD EPYC), summing to 3.0 min.", "BoltzTraP2, band interpolation and Boltzmann transport, 4 runs (12 atoms, 5 bands): from 4 s (78 irreducible k-points) to 7 s (1,176 irreducible k-points) on 4 vCPUs (AMD EPYC), summing to 20 s.", "Together these used 50 vCPU-minutes."]}}